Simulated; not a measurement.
{"formula": "Ti4Ni2Ga5", "space_group": "P2/m", "property": "electric field gradients and quadrupole couplings", "method": {"name": "r²SCAN", "program": "our DFT code", "known_error": "In our tests on 74 crystals, none a known magnet or with a U, 83 quadrupole couplings lay typically 10% from the measured ones, but small ones can be far off, and in four salts with nearly degenerate d orbitals Fe's Mössbauer splittings were mostly 1.6 to 3 times too large."}, "notes": ["The gradients are for atoms at rest. Vzz is the tensor's principal value of largest size. A coupling is the size of eQVzz/h, for the isotope's tabulated quadrupole moment Q (Stone, IAEA, INDC(NDS)-0833, 2021). A site's number counts its element's sites in the structure's order.", "The gradient at Ni is less sure than the known error says. In our repeats of gradients over 0.3 × 10²¹ V/m² that passed our other checks, our DFT code's and VASP's sizes differed by over a quarter at 17 of 48 sites of Ni and 12 of 44 of Ir, against 4% of all others.", "The gradients are those of the magnetic state, whose order, uneven filling of the orbitals or slight distortion can give a site a gradient or an asymmetry that the structure's symmetry forbids. Where it makes a site's atoms differ, the largest is given. An NQR line leaves out the hyperfine field of that order, which would split it."], "caution": "Some of these results are doubtful; see the notes after them.", "values": {"sites": {"Ti1": {"Vzz_1e21_V_per_m2": 3.13, "asymmetry": 0.65, "isotope": "49Ti", "quadrupole_coupling_size_MHz": 18.7, "highest_NQR_line_MHz": 3.83}, "Ti2": {"Vzz_1e21_V_per_m2": -2.67, "asymmetry": 0.71, "isotope": "49Ti", "quadrupole_coupling_size_MHz": 16.0, "highest_NQR_line_MHz": 3.24}, "Ni": {"Vzz_1e21_V_per_m2": 3.52, "asymmetry": 0.44, "isotope": "61Ni", "quadrupole_coupling_size_MHz": 13.8, "highest_NQR_line_MHz": 7.12}, "Ga1": {"Vzz_1e21_V_per_m2": -8.71, "asymmetry": 0.17, "Vzz_axis": "at 58° to its shortest bond (to Ga)", "isotope": "69Ga", "quadrupole_coupling_size_MHz": 36.0, "highest_NQR_line_MHz": 18.1}, "Ga2": {"Vzz_1e21_V_per_m2": -6.03, "asymmetry": 0.26, "Vzz_axis": "at 17° to its shortest bond (to Ni)", "isotope": "69Ga", "quadrupole_coupling_size_MHz": 24.9, "highest_NQR_line_MHz": 12.6}, "Ga3": {"Vzz_1e21_V_per_m2": -5.67, "asymmetry": 0.58, "Vzz_axis": "at 22° to its shortest bond (to Ni)", "isotope": "69Ga", "quadrupole_coupling_size_MHz": 23.4, "highest_NQR_line_MHz": 12.4}}}, "structure": {"cell": {"a": 6.639, "b": 2.887, "c": 8.522, "beta": 94.5}, "sites": [["Ti", "2m", 0.2542, 0, 0.5557], ["Ti", "2m", 0.3297, 0, 0.1262], ["Ni", "2n", 0.4324, 0.5, 0.3617], ["Ga", "1b", 0, 0.5, 0], ["Ga", "2n", 0.0547, 0.5, 0.3116], ["Ga", "2n", 0.32, 0.5, 0.8425]], "relaxed_in": "r²SCAN", "starting_structure": "a calculated one from the Alexandria database"}, "ground_state": {"method": "r²SCAN", "program": "our DFT code", "energy_above_hull_meV_per_atom": 60, "magnetic_order": "antiferromagnetic"}, "notes_on_the_results": {"notes": ["By Löwdin's projections, Ga1's p orbital along the axis of Vzz holds 0.92 electrons, and the two across it 0.70 each on average; Ga2's p orbital along the axis of Vzz holds 0.93 electrons, and the two across it 0.76 each on average; Ga3's p orbital along the axis of Vzz holds 0.93 electrons, and the two across it 0.77 each on average. These counts move charge from anions to cations, so they compare only between sites with like neighbours, and to about 0.03 electron. In our tests such counts followed large changes of a gradient, but not always those of about 10%.", "At Ti1, Ti2 and Ni, a coarser mesh of k-points may change the gradient by up to a quarter, or by 0.04 × 10²¹ V/m² where it is small.", "The remaining notes are on the crystal's structure and ground state.", "Only some starts reach its moments, and DFT often gives such a metal moments that the real one lacks, so this one's may not be real."]}, "run_times": {"this_property": ["Our DFT code, r²SCAN single point with electric field gradients, 2 runs (22 atoms, spin-polarised): 2.1 min (280 k-points) and 2.6 min (600 k-points) on 16 vCPUs (Intel Xeon).", "Our DFT code, r²SCAN single point (22 atoms, 270 k-points, spin-polarised): 2.0 min on 16 vCPUs (Intel Xeon).", "Together these used 1.8 vCPU-hours."]}}